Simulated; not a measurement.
{"material": "amorphous Ta₆₈Si₃₂ oxide", "family": "amorphous high-κ oxides", "design": {"base": "Ta", "second": "Si", "second_percent": 32, "third": null, "third_percent": 0, "fourth": null, "fourth_percent": 0, "nitrogen": 0}, "nominal_atomic_percent": {"O": 70.06, "Si": 9.58, "Ta": 20.36}, "method": "One cell of this glass, which learned potentials quenched from the melt and DFT then relaxed. One cell's values scatter about the glass's. Springs kept the hot anions from pairing. So fast a quench leaves more disorder than a real glass has, and the composition may really crystallise or unmix. VASP then calculated the cells in r²SCAN+rVV10 at one k-point, without spin. A cell counts as relaxed if no force is over 0.15 eV/Å. A learned potential proposes how the ions follow a strain or a field, and directions in which it slides are pinned. That can leave one cell's modulus a fifth too high. The moduli are Voigt's averages, an upper bound. Neighbours are counted within 1.32 times the cation's usual distance to its three nearest anions, and their means are over the cations. The mean bond length averages each kind of bond's median. The formation energy is from the elements' crystals and molecules, whose runs had their own cutoff and k-meshes, with no correction. The electrons' responses are plain r²SCAN's. The spectrum is of independent electrons on a finer mesh, with the empty bands raised by HSE06's shift. Tauc's line is fitted where α is 30,000 to 200,000 per cm, and no gap is given where it ends well below the cells' lowest transitions. The index is at 633 nm, from ε∞ in a finite field, with that spectrum's dispersion.", "check_against_measurements": {"summary": "Against measurements on dense films and bulk glasses of oxides and oxynitrides, this method's mean error, and its root-mean-square error in a change, were: density 1% low and 5% (45 cases); Young's modulus 18% low and 21% (29 cases); index 1% high and 3% (34 cases); dielectric constant κ 3% low and 37% (76 cases); Tauc gap 13% low and 23% (31 cases, and 1 with no value). Over amorphous materials of all sorts, they were 1% high and 2% for 50 bond lengths, and 1% high and 13% for 53 coordination numbers. No formation energy or thermal conductivity was compared.", "properties": {"density": {"bar": "met", "least_change_taken_as_resolved": "12%"}, "Young's modulus": {"bar": "missed, with an error in a change of 21% (23% among films), against a bar of 11% and 64% for predicting no change", "least_change_taken_as_resolved": "26%"}, "refractive index": {"bar": "missed, with an error in a change of 4.1% among films, against a bar of 3.5% and 19% for predicting no change", "least_change_taken_as_resolved": "7%"}, "dielectric constant κ": {"bar": "missed, with an error in a change of 37% (45% among films), against a bar of 15% and 90% for predicting no change", "least_change_taken_as_resolved": "57%"}, "Tauc gap": {"bar": "missed, with an error in a change of 23%, against a bar of 9% and 39% for predicting no change", "least_change_taken_as_resolved": "26%"}, "mean bond length": {"bar": "missed, with an error in a change of 2.7% among films, against a bar of 2% and 22% for predicting no change", "least_change_taken_as_resolved": "4%"}, "mean coordination number": {"bar": "missed, with an error in a change of 13% (15% among films), against a bar of 10% and 69% for predicting no change", "least_change_taken_as_resolved": "17%"}}}, "atoms_in_the_cell": {"O": 70, "Si": 10, "Ta": 20}, "density_g_per_cm3": 5.664, "youngs_modulus_gpa": 72.047, "mean_coordination": 5.0, "mean_bond_length_angstrom": 1.854, "formation_energy_ev_per_atom": -2.972, "static_dielectric_constant": 10.825, "refractive_index": 1.874, "tauc_gap_ev": 4.927, "bulk_modulus_gpa": 36.367, "shear_modulus_gpa": 30.794, "electronic_dielectric_constant": 3.395, "hse06_gap_between_levels_at_gamma_ev": 4.732, "failures": [], "structure_from_the_learned_potential": {"cubic_cell_side_angstrom": 11.413, "positions_angstrom": {"O": [[10.058, 0.154, 1.626], [4.946, 4.606, 1.612], [6.423, 9.158, 4.919], [2.711, 4.403, 8.209], [9.413, 10.506, 10.946], [6.622, 8.984, 10.943], [3.952, 9.84, 0.422], [11.389, 6.008, 9.666], [0.469, 8.53, 10.644], [10.701, 7.651, 2.391], [1.85, 10.501, 5.701], [0.239, 2.097, 2.267], [2.842, 6.448, 9.698], [9.491, 8.074, 9.414], [11.401, 8.953, 8.002], [4.896, 9.687, 6.986], [11.313, 8.045, 4.914], [5.354, 0.103, 2.011], [3.204, 9.293, 3.114], [5.278, 7.796, 9.073], [11.153, 3.235, 5.074], [0.758, 10.799, 9.865], [6.0, 1.165, 6.738], [7.227, 0.472, 11.04], [6.14, 6.749, 4.088], [1.482, 10.988, 0.878], [3.844, 6.673, 2.729], [2.629, 3.33, 1.719], [3.375, 4.153, 10.803], [4.987, 0.09, 10.405], [2.996, 9.284, 9.279], [8.024, 6.86, 2.368], [11.344, 4.823, 2.715], [9.716, 5.609, 0.512], [2.264, 8.267, 6.858], [7.016, 6.304, 10.443], [7.019, 0.176, 4.231], [9.535, 4.077, 6.582], [0.013, 10.052, 3.314], [9.089, 1.863, 0.173], [7.935, 6.123, 7.962], [4.064, 6.511, 6.903], [7.18, 3.353, 10.529], [6.603, 4.121, 3.691], [4.419, 3.374, 6.555], [8.92, 8.924, 3.796], [4.792, 2.347, 0.469], [9.757, 11.031, 8.369], [8.663, 4.006, 1.98], [7.19, 1.958, 2.325], [7.938, 10.693, 6.599], [2.008, 0.63, 3.351], [11.062, 3.475, 11.398], [5.067, 2.265, 8.883], [5.135, 5.056, 9.115], [4.526, 11.405, 4.877], [9.068, 4.634, 9.615], [10.608, 6.357, 7.084], [1.365, 5.497, 0.658], [8.677, 2.691, 4.373], [4.865, 7.213, 0.24], [10.578, 10.418, 5.974], [2.279, 8.078, 0.6], [7.694, 10.887, 1.655], [9.737, 5.773, 4.331], [9.569, 1.382, 6.439], [1.447, 5.231, 5.83], [3.859, 4.746, 4.555], [5.838, 8.869, 2.119], [6.838, 3.573, 7.645]], "Si": [[9.691, 2.745, 5.632], [5.986, 7.535, 10.515], [10.527, 8.727, 3.621], [3.566, 4.979, 9.445], [9.454, 11.224, 6.79], [7.802, 3.209, 3.138], [5.573, 2.589, 7.337], [8.799, 0.247, 0.524], [3.918, 3.665, 0.826], [6.782, 0.445, 2.69]], "Ta": [[2.049, 9.781, 10.844], [10.904, 5.104, 5.615], [7.059, 4.868, 9.061], [10.515, 9.808, 9.573], [5.865, 1.803, 10.489], [3.231, 4.936, 6.416], [3.934, 8.147, 1.649], [3.939, 8.363, 7.829], [0.633, 9.134, 6.304], [0.393, 0.19, 2.23], [7.095, 8.252, 3.428], [9.712, 6.379, 8.713], [5.128, 5.311, 3.386], [9.704, 6.042, 2.331], [6.196, 10.852, 5.848], [1.296, 6.719, 10.752], [2.958, 10.762, 4.232], [5.813, 10.481, 0.386], [0.761, 3.735, 1.52], [9.176, 3.739, 11.403]]}}, "structure_relaxed_by_dft": {"cubic_cell_side_angstrom": 11.374, "positions_angstrom": {"O": [[9.951, 0.209, 1.733], [4.937, 4.643, 1.574], [6.334, 9.196, 4.802], [2.678, 4.403, 8.184], [9.386, 10.441, 10.966], [6.617, 8.953, 10.923], [3.914, 9.839, 0.424], [0.007, 5.965, 9.557], [0.419, 8.501, 10.634], [10.654, 7.637, 2.322], [1.827, 10.4, 5.712], [0.2, 2.159, 2.321], [2.833, 6.454, 9.676], [9.464, 7.979, 9.306], [0.025, 8.918, 7.995], [4.866, 9.62, 6.951], [11.28, 7.927, 4.83], [5.316, 0.126, 2.038], [3.183, 9.305, 3.107], [5.281, 7.764, 9.046], [11.143, 3.187, 4.981], [0.718, 10.754, 9.828], [5.964, 1.13, 6.818], [7.199, 0.477, 11.098], [6.228, 6.736, 4.061], [1.427, 10.987, 0.888], [3.84, 6.674, 2.768], [2.614, 3.378, 1.795], [3.299, 4.148, 10.79], [5.002, 0.08, 10.356], [2.958, 9.225, 9.253], [7.954, 6.928, 2.164], [0.015, 4.931, 2.96], [9.779, 5.574, 0.49], [2.248, 8.147, 6.832], [7.009, 6.272, 10.42], [6.96, 0.276, 4.267], [9.582, 4.098, 6.485], [0.041, 10.016, 3.304], [9.133, 1.827, 0.087], [7.917, 6.062, 7.91], [4.089, 6.451, 6.898], [7.167, 3.33, 10.498], [6.629, 4.097, 3.613], [4.346, 3.292, 6.539], [8.906, 8.884, 3.774], [4.733, 2.339, 0.507], [9.678, 10.952, 8.346], [8.713, 3.98, 1.945], [7.244, 1.921, 2.259], [7.897, 10.62, 6.551], [1.946, 0.679, 3.401], [11.13, 3.471, 0.052], [5.006, 2.29, 8.91], [5.111, 5.028, 9.132], [4.47, 0.055, 4.911], [9.085, 4.585, 9.54], [10.62, 6.356, 6.897], [1.315, 5.527, 0.713], [8.678, 2.65, 4.342], [4.825, 7.199, 0.244], [10.517, 10.293, 5.944], [2.246, 8.068, 0.598], [7.641, 10.78, 1.712], [9.48, 5.738, 4.24], [9.576, 1.347, 6.407], [1.467, 5.205, 5.718], [3.944, 4.711, 4.551], [5.776, 8.858, 2.077], [6.787, 3.561, 7.615]], "Si": [[9.698, 2.717, 5.6], [5.972, 7.503, 10.501], [10.516, 8.686, 3.575], [3.534, 4.967, 9.427], [9.417, 11.146, 6.755], [7.834, 3.176, 3.093], [5.514, 2.573, 7.357], [8.766, 0.245, 0.559], [3.883, 3.682, 0.844], [6.752, 0.448, 2.71]], "Ta": [[2.017, 9.762, 10.815], [10.894, 5.096, 5.357], [7.041, 4.833, 9.06], [10.443, 9.729, 9.554], [5.83, 1.802, 10.495], [3.216, 4.895, 6.386], [3.889, 8.135, 1.659], [3.918, 8.289, 7.818], [0.619, 9.008, 6.276], [0.367, 0.241, 2.258], [7.086, 8.274, 3.369], [9.73, 6.304, 8.539], [5.168, 5.318, 3.36], [9.592, 6.064, 2.294], [6.135, 10.83, 5.855], [1.256, 6.7, 10.712], [2.918, 10.753, 4.248], [5.797, 10.432, 0.423], [0.763, 3.824, 1.667], [9.256, 3.706, 11.327]]}}, "run_times": ["melt and quench on the learned potential PET-MAD-S 1.6 (with VASP's single points, to correct its pressure), 6 runs (97 to 100 atoms): 3,244 to 8,329 s each on 4 vCPUs (AMD EPYC, Intel Xeon).", "r²SCAN+rVV10 relaxation in VASP, 6 runs (97 to 100 atoms): 412 to 1,150 s each on 16 vCPUs (AMD EPYC, Intel Xeon).", "r²SCAN response to a field in VASP, 4 runs (97 to 100 atoms): 1,161 to 3,184 s each on 16 vCPUs (AMD EPYC, Intel Xeon).", "r²SCAN+rVV10 force constants in VASP, 4 runs (97 to 100 atoms): 701 to 1,017 s each on 16 vCPUs (AMD EPYC).", "r²SCAN+rVV10 elastic constants in VASP, 6 runs (97 to 100 atoms): 760 to 1,826 s each on 16 vCPUs (AMD EPYC, Intel Xeon).", "HSE06 levels in VASP, 4 runs (97 to 100 atoms): 197 to 469 s each on 16 vCPUs (AMD EPYC, Intel Xeon).", "r²SCAN optical spectrum in VASP, 4 runs (97 to 100 atoms): 427 to 904 s each on 16 vCPUs (AMD EPYC, Intel Xeon).", "r²SCAN response to a field in VASP (again, by damped steps, as the Born charges had missed their sum rule) (97 atoms): 2,584 s on 16 vCPUs (AMD EPYC)."]}